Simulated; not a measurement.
{"formula": "SiAs2", "space_group": "Pa-3", "property": "formation and cohesive energy", "units": {"formation energy": "eV per atom", "cohesive energy": "eV per atom"}, "notes": ["These energies are for 0 K, without zero-point motion, and without spin–orbit coupling unless their method names it.", "The starting structure is a calculated one from the Materials Project, with 12 atoms in the primitive cell.", "A method without structure_from relaxed the crystal itself. Its time sums all of its runs on this crystal, with any search of magnetic orders. A method with structure_from starts from that ground state, whose runs its time leaves out, and so does one with relaxed_again_from, which then relaxes the crystal by its own method. Runs on elements and free atoms, which many crystals share, are mostly left out too. Machines differ, so like runs' times can differ severalfold. K-points are counted before symmetry."], "calculated": {"the local density approximation": [{"method": "LDA", "program": "our DFT code", "notes": ["Its PAW files were made for PBE, and in tests two programs' LDA formation energies typically differed by 0.01 eV per atom, and by 0.02 in oxides."], "values": {"formation energy": -0.017}, "vCPU_hours": 0.063, "longest_run": "Our DFT code, LDA single point with band energies (12 atoms, 250 k-points, bands at 69 k-points): 19 s on 4 vCPUs (Intel Xeon)"}], "GGAs": [{"method": "AM05", "program": "VASP 6.6.1", "values": {"formation energy": -0.025}}, {"method": "BLYP", "program": "our DFT code", "values": {"formation energy": 0.236}, "vCPU_hours": 0.049, "longest_run": "Our DFT code, BLYP relaxation (12 atoms, 250 k-points, 5 steps): 11 s on 4 vCPUs (AMD EPYC)"}, {"method": "PBE", "program": "VASP 6.6.1", "values": {"formation energy": 0.042}}, {"method": "PBE", "program": "our DFT code", "values": {"formation energy": 0.043}, "vCPU_hours": 0.053, "longest_run": "Our DFT code, PBE single point with band energies (12 atoms, 250 k-points, bands at 69 k-points): 18 s on 4 vCPUs (Intel Xeon)"}, {"method": "PBEsol", "program": "our DFT code", "values": {"formation energy": -0.014}, "vCPU_hours": 0.063, "longest_run": "Our DFT code, PBEsol single point with band energies (12 atoms, 250 k-points, bands at 69 k-points): 20 s on 4 vCPUs (Intel Xeon)"}, {"method": "PBEsol", "program": "VASP 6.6.1", "values": {"formation energy": -0.017}}, {"method": "revPBE", "program": "our DFT code", "values": {"formation energy": 0.104}, "vCPU_hours": 0.054, "longest_run": "Our DFT code, revPBE relaxation (12 atoms, 250 k-points, 5 steps): 10 s on 4 vCPUs (AMD EPYC)"}, {"method": "RPBE", "program": "our DFT code", "values": {"formation energy": 0.123}, "vCPU_hours": 0.054, "longest_run": "Our DFT code, RPBE single point (12 atoms, 54 k-points, spin-polarised): 12 s on 4 vCPUs (Intel Xeon)"}], "GGAs with dispersion forces": [{"method": "BEEF-vdW", "program": "VASP 6.6.1", "values": {"formation energy": 0.115}}, {"method": "optB86b-vdW", "program": "VASP 6.6.1", "values": {"formation energy": 0.027}}, {"method": "optB88-vdW", "program": "VASP 6.6.1", "values": {"formation energy": 0.076}}, {"method": "PBE+D3", "program": "our DFT code", "values": {"formation energy": -0.011}, "vCPU_hours": 0.048, "longest_run": "Our DFT code, PBE+D3 relaxation (12 atoms, 250 k-points, 5 steps): 9 s on 4 vCPUs (AMD EPYC)"}, {"method": "rev-vdW-DF2", "program": "VASP 6.6.1", "values": {"formation energy": 0.036}}, {"method": "revPBE+D3", "program": "our DFT code", "values": {"formation energy": -0.048}, "vCPU_hours": 0.057, "longest_run": "Our DFT code, revPBE+D3 single point (12 atoms, 250 k-points, spin-polarised, light settings): 12 s on 4 vCPUs (Intel Xeon)"}, {"method": "rVV10", "program": "VASP 6.6.1", "values": {"formation energy": 0.118}}, {"method": "vdW-DF-cx", "program": "VASP 6.6.1", "values": {"formation energy": -0.003}}, {"method": "vdW-DF2", "program": "VASP 6.6.1", "values": {"formation energy": 0.255}}, {"method": "vdW-DF3-opt2", "program": "VASP 6.6.1", "values": {"formation energy": 0.032}}], "meta-GGAs": [{"method": "LAK", "program": "VASP 6.6.1", "values": {"formation energy": 0.174}}, {"method": "MS2", "program": "VASP 6.6.1", "values": {"formation energy": 0.009}}, {"method": "OFR2", "program": "VASP 6.6.1", "notes": ["In our tests this functional took one or more elements, which it isn't run on, to energies that seem too low by over 0.1 eV per atom. A compound could do the same."], "values": {"formation energy": 0.008}}, {"method": "revTPSS", "program": "VASP 6.6.1", "notes": ["In our tests this functional took one or more elements, which it isn't run on, to energies that seem too low by over 0.1 eV per atom. A compound could do the same."], "values": {"formation energy": -0.031}}, {"method": "r²SCAN", "program": "our DFT code", "values": {"formation energy": 0.033, "cohesive energy": 3.44}, "vCPU_hours": 0.11, "longest_run": "Our DFT code, r²SCAN single point (12 atoms, 432 k-points): 17 s on 4 vCPUs (AMD EPYC)", "notes_on_the_results": {"notes": ["Its formation energy is from Si (space group Fd-3m) and black As (space group Cmce, not its usual form)."]}}, {"method": "r²SCAN", "program": "VASP 6.6.1", "values": {"formation energy": 0.034, "cohesive energy": 3.43}, "notes_on_the_results": {"notes": ["Its formation energy is from Si (space group Fd-3m) and black As (space group Cmce, not its usual form)."]}}, {"method": "r²SCAN", "program": "ABINIT 10.8.3", "values": {"formation energy": 0.034}, "notes_on_the_results": {"notes": ["Its formation energy is from Si (space group Fd-3m) and black As (space group Cmce, not its usual form)."]}}, {"method": "r²SCAN+D3", "program": "our DFT code", "values": {"formation energy": -0.007}, "vCPU_hours": 0.12, "longest_run": "Our DFT code, r²SCAN+D3 relaxation (12 atoms, 250 k-points, 5 steps): 12 s on 16 vCPUs (Intel Xeon)"}, {"method": "r²SCAN+D4", "program": "our DFT code", "values": {"formation energy": 0.0}, "vCPU_hours": 0.082, "longest_run": "Our DFT code, r²SCAN+D4 single point (12 atoms, 432 k-points): 8 s on 4 vCPUs (AMD EPYC)"}, {"method": "r²SCAN+rVV10", "program": "our DFT code", "values": {"formation energy": 0.002, "cohesive energy": 3.64}, "vCPU_hours": 0.17, "longest_run": "Our DFT code, r²SCAN+rVV10 single point with band energies (12 atoms, 250 k-points, bands at 69 k-points): 18 s on 16 vCPUs (AMD EPYC)"}, {"method": "r²SCAN-L", "program": "VASP 6.6.1", "notes": ["In our tests this functional took one or more elements, which it isn't run on, to energies that seem too low by over 0.1 eV per atom. A compound could do the same."], "values": {"formation energy": 0.084}}, {"method": "SCAN", "program": "VASP 6.6.1", "values": {"formation energy": 0.031}}], "hybrid functionals": [{"method": "B3LYP", "program": "our DFT code", "values": {"formation energy": 0.238}, "vCPU_hours": 0.66, "longest_run": "Our DFT code, B3LYP relaxation (12 atoms, 54 k-points, 3 steps): 2.1 min on 16 vCPUs (Intel Xeon)"}, {"method": "HSE06", "program": "our DFT code", "values": {"formation energy": 0.034}, "vCPU_hours": 0.45, "longest_run": "Our DFT code, HSE06 relaxation (12 atoms, 54 k-points, 4 steps): 81 s on 16 vCPUs (AMD EPYC)"}, {"method": "HSE06", "program": "VASP 6.6.1", "values": {"formation energy": 0.038}}, {"method": "HSE06+D3", "program": "our DFT code", "values": {"formation energy": -0.056}, "vCPU_hours": 0.37, "longest_run": "Our DFT code, HSE06+D3 relaxation (12 atoms, 54 k-points, 4 steps): 60 s on 16 vCPUs (AMD EPYC)"}, {"method": "HSEsol", "program": "our DFT code", "values": {"formation energy": -0.026}, "vCPU_hours": 0.62, "longest_run": "Our DFT code, HSEsol relaxation (12 atoms, 54 k-points, 4 steps): 2.0 min on 16 vCPUs (Intel Xeon)"}, {"method": "PBE0", "program": "our DFT code", "values": {"formation energy": 0.047}, "vCPU_hours": 0.73, "longest_run": "Our DFT code, PBE0 relaxation (12 atoms, 54 k-points, 4 steps): 2.4 min on 16 vCPUs (AMD EPYC)"}, {"method": "r²SCAN0", "program": "our DFT code", "values": {"formation energy": 0.041}, "vCPU_hours": 0.61, "longest_run": "Our DFT code, r²SCAN0 relaxation (12 atoms, 54 k-points, 4 steps): 2.0 min on 16 vCPUs (Intel Xeon)"}, {"method": "r²SCANh", "program": "our DFT code", "values": {"formation energy": 0.038}, "vCPU_hours": 0.64, "longest_run": "Our DFT code, r²SCANh relaxation (12 atoms, 54 k-points, 4 steps): 2.1 min on 16 vCPUs (Intel Xeon)"}]}}